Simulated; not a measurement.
{"formula": "Al5Sb3Te3", "space_group": "Pmm2", "property": "infrared spectrum", "method": {"name": "r²SCAN+rVV10, from the harmonic vibrations at Γ and the Born charges, with the response to a field in r²SCAN", "program": "dft", "known_error": "In our tests of r²SCAN on 200 measured infrared and Raman lines of 41 crystals, half of the frequencies were within 1.6% and nine in ten within 7%, soft ones worst, but no intensity was compared with a measurement."}, "notes": ["By symmetry, the optical modes are 4A2, seen in Raman spectra alone; and 10A1 + 6B1 + 10B2, seen in both Raman and infrared spectra.", "Only a few kinds of bond are examined in naming a mode's motion, so it may also stretch others.", "The lines are at their harmonic, transverse frequencies. Stability away from Γ wasn't calculated. Intensities are areas, averaged over directions and for a mole of the formula as it's written. A relative one has the largest as 100, and is null where symmetry forbids the line. Brackets give the direction of the field that is absorbed. Only the main shares of the kinetic energy are given.", "The values leave out spin–orbit coupling.", "The remaining notes are on the crystal's structure and ground state.", "Without spin–orbit coupling, a narrow gap in r²SCAN+rVV10 of a compound of Sb, Te, Hg or Tl can be too wide as well as too narrow."], "caution": "Some of these results are doubtful; see the notes after them.", "values": {"infrared_active_lines": 26, "strongest_line_cm-1": 311, "its_intensity_km_per_mol": 524, "total_intensity_km_per_mol": 2950, "highest_polar_longitudinal_frequency_cm-1": 365, "lines": [{"frequency_cm-1": 37, "symmetry": "B1 (∥ a)", "relative_intensity": 0, "raman_active": true, "kinetic_energy": "Te 84%"}, {"frequency_cm-1": 40, "symmetry": "A2", "relative_intensity": null, "raman_active": true, "kinetic_energy": "Te 52%, Sb 32%, Al 17%"}, {"frequency_cm-1": 52, "symmetry": "B2 (∥ b)", "relative_intensity": 0, "raman_active": true, "kinetic_energy": "Te 66%, Sb 22%"}, {"frequency_cm-1": 59, "symmetry": "B1 (∥ a)", "relative_intensity": 0, "raman_active": true, "kinetic_energy": "Te 44%, Sb 40%, Al 17%"}, {"frequency_cm-1": 69, "symmetry": "B1 (∥ a)", "relative_intensity": 0, "raman_active": true, "kinetic_energy": "Sb 71%, Al 18%"}, {"frequency_cm-1": 71, "symmetry": "A1 (∥ c)", "relative_intensity": 0, "raman_active": true, "kinetic_energy": "Te 46%, Sb 41%"}, {"frequency_cm-1": 71, "symmetry": "B2 (∥ b)", "relative_intensity": 0, "raman_active": true, "kinetic_energy": "Sb 44%, Te 39%, Al 17%"}, {"frequency_cm-1": 71, "symmetry": "A2", "relative_intensity": null, "raman_active": true, "kinetic_energy": "Sb 51%, Te 32%, Al 17%"}, {"frequency_cm-1": 80, "symmetry": "A1 (∥ c)", "relative_intensity": 0, "raman_active": true, "kinetic_energy": "Te 82%"}, {"frequency_cm-1": 98, "symmetry": "B2 (∥ b)", "relative_intensity": 0, "raman_active": true, "kinetic_energy": "Sb 59%, Te 27%"}, {"frequency_cm-1": 104, "symmetry": "A1 (∥ c)", "relative_intensity": 0, "raman_active": true, "kinetic_energy": "Te 45%, Sb 41%"}, {"frequency_cm-1": 105, "symmetry": "B2 (∥ b)", "relative_intensity": 0, "raman_active": true, "kinetic_energy": "Te 51%, Sb 42%"}, {"frequency_cm-1": 126, "symmetry": "A1 (∥ c)", "relative_intensity": 0, "raman_active": true, "kinetic_energy": "Sb 55%, Te 41%"}, {"frequency_cm-1": 144, "symmetry": "B2 (∥ b)", "relative_intensity": 0, "raman_active": true, "kinetic_energy": "Sb 51%, Te 49%"}, {"frequency_cm-1": 153, "symmetry": "A1 (∥ c)", "relative_intensity": 0, "raman_active": true, "kinetic_energy": "Sb 78%, Te 22%"}, {"frequency_cm-1": 241, "symmetry": "B1 (∥ a)", "relative_intensity": 88, "raman_active": true, "kinetic_energy": "Al 82%, Te 18%", "motion": "stretches Al–Te"}, {"frequency_cm-1": 244, "symmetry": "A2", "relative_intensity": null, "raman_active": true, "kinetic_energy": "Al 83%, Te 17%", "motion": "stretches Al–Te"}, {"frequency_cm-1": 293, "symmetry": "B2 (∥ b)", "relative_intensity": 0, "raman_active": true, "kinetic_energy": "Al 83%", "motion": "stretches Al–Te and Al–Sb"}, {"frequency_cm-1": 298, "symmetry": "A1 (∥ c)", "relative_intensity": 51, "raman_active": true, "kinetic_energy": "Al 85%", "motion": "stretches Al–Te and Al–Sb"}, {"frequency_cm-1": 302, "symmetry": "B1 (∥ a)", "relative_intensity": 2, "raman_active": true, "kinetic_energy": "Al 83%, Sb 17%", "motion": "stretches Al–Sb"}, {"frequency_cm-1": 303, "symmetry": "B2 (∥ b)", "relative_intensity": 12, "raman_active": true, "kinetic_energy": "Al 90%", "motion": "stretches Al–Sb"}, {"frequency_cm-1": 310, "symmetry": "A2", "relative_intensity": null, "raman_active": true, "kinetic_energy": "Al 83%, Sb 17%", "motion": "stretches Al–Sb"}, {"frequency_cm-1": 311, "symmetry": "B2 (∥ b)", "relative_intensity": 100, "raman_active": true, "kinetic_energy": "Al 86%", "motion": "stretches Al–Sb"}, {"frequency_cm-1": 315, "symmetry": "A1 (∥ c)", "relative_intensity": 85, "raman_active": true, "kinetic_energy": "Al 82%, Sb 18%", "motion": "stretches Al–Sb"}, {"frequency_cm-1": 318, "symmetry": "B1 (∥ a)", "relative_intensity": 98, "raman_active": true, "kinetic_energy": "Al 82%, Sb 17%", "motion": "stretches Al–Sb"}, {"frequency_cm-1": 325, "symmetry": "B2 (∥ b)", "relative_intensity": 86, "raman_active": true, "kinetic_energy": "Al 87%", "motion": "stretches Al–Sb"}, {"frequency_cm-1": 326, "symmetry": "A1 (∥ c)", "relative_intensity": 15, "raman_active": true, "kinetic_energy": "Al 94%", "motion": "stretches Al–Sb"}, {"frequency_cm-1": 332, "symmetry": "A1 (∥ c)", "relative_intensity": 0, "raman_active": true, "kinetic_energy": "Al 93%", "motion": "stretches Al–Sb and Al–Te"}, {"frequency_cm-1": 343, "symmetry": "B2 (∥ b)", "relative_intensity": 8, "raman_active": true, "kinetic_energy": "Al 87%", "motion": "stretches Al–Te"}, {"frequency_cm-1": 362, "symmetry": "A1 (∥ c)", "relative_intensity": 14, "raman_active": true, "kinetic_energy": "Al 93%", "motion": "stretches Al–Te"}]}, "structure": {"cell": {"a": 4.283, "b": 12.847, "c": 6.114}, "sites": [["Al", "1a", 0, 0, 0], ["Al", "2g", 0, 0.342, 0.0114], ["Al", "2h", 0.5, 0.1699, 0.5034], ["Sb", "1c", 0.5, 0, 0.2555], ["Sb", "2g", 0, 0.1724, 0.7588], ["Te", "1b", 0, 0.5, 0.757], ["Te", "2h", 0.5, 0.3457, 0.2786]], "relaxed_in": "r²SCAN+rVV10", "starting_structure": "a calculated one from the Alexandria database"}, "ground_state": {"method": "r²SCAN+rVV10", "program": "dft", "energy_above_hull_meV_per_atom": 7, "magnetic_order": "none"}, "notes_on_the_results": {"notes": ["The second strongest line, at 318 cm⁻¹, is 98% as strong as the strongest, so a small error could make them change places.", "The Born charges, as means over directions and each element's atoms, are 2.09 for Al, −1.69 for Sb and −1.78 for Te. A line's dipole needn't follow from the mean Born charges, since their principal values run from 1.60 to 2.73 for Al and from −3.18 to −0.80 for Te."]}, "run_times": {"this_property": ["r²SCAN+rVV10 finite-difference Γ-point phonons with their ground state (11 atoms, 72 k-points): 8.5 min on 4 vCPUs (Intel Xeon Platinum 8488C).", "r²SCAN DFPT permittivity and Born charges with their ground state (11 atoms, 72 k-points, further k-points of its own for the field's response): 54 s on 16 vCPUs (AMD EPYC).", "Together these used 49 vCPU-minutes."]}}